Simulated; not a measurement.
{"formula": "Ca2ScNpN4", "space_group": "P2/m", "property": "Bader charges", "method": {"name": "r²SCAN, with Bader's analysis of the density", "program": "our DFT code", "known_error": "In our tests on over 100 crystals, our DFT code's and VASP's mean charges of an element differed by 0.01 e in the median, and by about 0.3 e at most, in perchlorates, where our DFT code's match a calculation with all the electrons."}, "notes": ["A Bader charge is not an oxidation state: in a salt it's usually smaller, and in an alloy it also counts how the atoms share the space.", "Our own script averages the atoms' charges, and gives any maximum of the density on a bond between two like atoms of a non-metal or metalloid to those atoms.", "The values leave out spin–orbit coupling.", "The remaining notes are on the crystal's structure and ground state.", "A partly filled 5f shell has several states in r²SCAN, and a calculation can end in one that is up to 0.1 eV per atom above the lowest, with another gap and another ranking of the magnetic orders.", "The ground state's moments on neptunium are the spins alone, without the orbital moments that spin–orbit coupling brings. The real moments on neptunium, and their order, may be quite different, or they may vanish.", "r²SCAN puts the filled 5f levels of neptunium too high and the empty ones too low, so the real gap may be much wider than r²SCAN's.", "With spin–orbit coupling a gap in r²SCAN is usually too narrow, so it needn't be nearer the real one than the gap without.", "r²SCAN can choose the wrong magnetic order, or give one to a crystal that really has none."], "caution": "The crystal's structure or ground state is in some doubt; see the notes after the results.", "values": {"mean_charges_e": {"Ca": 1.45, "Sc": 1.91, "Np": 2.16, "N": -1.74}, "mean_basin_volumes_Å3": {"Ca": 12.0, "Sc": 9.3, "Np": 15.8, "N": 15.5}}, "structure": {"cell": {"a": 5.737, "b": 3.445, "c": 5.887, "beta": 107.47}, "sites": [["Ca", "1a", 0, 0, 0], ["Ca", "1e", 0.5, 0.5, 0], ["Sc", "1f", 0, 0.5, 0.5], ["Np", "1g", 0.5, 0, 0.5], ["N", "2m", 0.2531, 0, 0.7093], ["N", "2n", 0.2547, 0.5, 0.2795]], "relaxed_in": "r²SCAN", "starting_structure": "a calculated one from the Alexandria database"}, "ground_state": {"method": "r²SCAN", "program": "our DFT code", "energy_above_hull_meV_per_atom": 22, "magnetic_order": "ferromagnetic", "kind_of_order_is_decided_in_this_method": false}, "notes_on_the_results": {"notes": ["The remaining notes are on the crystal's structure and ground state.", "The magnetic order is undecided, since the lowest states are too close to rank with confidence.", "The gap depends on the order: in r²SCAN and on the same k-points, another state, with opposed spins and no net moment, has a gap that is 0.11 eV wider."]}, "run_times": {"this_property": ["Our DFT code, r²SCAN single point with Bader charges (8 atoms, 392 k-points, spin-polarised): 12 s on 16 vCPUs (AMD EPYC)."]}}